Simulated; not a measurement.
{"formula": "CrN", "space_group": "Cmcm", "property": "surface energy and band edges", "of": {"face": "(1 1 2)", "termination": "N, with 2 Cr at 0.28 Å beneath it as cut"}, "method": {"name": "r²SCAN on a slab, with HSE06 for the band edges that are marked so", "program": "dft"}, "notes": ["The slab is bare and stoichiometric. A learned potential (PET-OMat) chose its cut and starting positions, from which r²SCAN relaxed it, with its middle held.", "The remaining notes are on the crystal's structure and ground state.", "The crystal's structure is within 0.1 Å of space group P6_3/mmc.", "r²SCAN can choose the wrong magnetic order, or give one to a crystal that really has none."], "caution": "Some of these results are doubtful; see the notes after them.", "structure": {"cell": {"a": 2.844, "b": 4.992, "c": 4.983}, "sites": [["Cr", "4a", 0, 0, 0], ["N", "4c", 0, 0.3297, 0.25]], "relaxed_in": "r²SCAN", "starting_structure": "a calculated one from the Open Quantum Materials Database", "slab": {"atoms": 96, "thickness_A": 21.2, "surface_cell": {"a": 5.69, "b": 7.05, "gamma": 90.0}}}, "values": {"surface_energy_J_per_m2": null, "ionisation_energy_eV": null, "electron_affinity_eV": null}, "ground_state": {"method": "r²SCAN", "program": "dft", "energy_above_hull_meV_per_atom": 22, "magnetic_order": "antiferromagnetic"}, "notes_on_the_results": {"notes": ["The slab, or the cell that it's set against, may not have kept the crystal's state of spins and orbitals, since the slab has under a quarter of that cell's gap. So its figures are unreliable, and none is given as a value.", "The cut breaks 29.9 Cr–N (2.07 to 2.08 Å) and 10.0 Cr–Cr (2.49 Å) bonds per nm², besides 19.9 Cr–Cr (2.82 to 2.93 Å) contacts, for the two new faces together.", "The remaining notes are on the crystal's structure and ground state.", "The crystal's relaxation began in space group Pnma with 8 atoms in the primitive cell, and ended within 0.03 Å of the higher symmetry of space group Cmcm.", "The crystal lies 22 meV per atom above another structure of this formula, a measured one (COD 9016422) in space group Fm-3m.", "In its magnetic order, a distortion shifts atoms by up to 0.06 Å, which is averaged out in the structure that is given.", "Without a U, the gap in r²SCAN of a compound with moments on an open d shell can be several times too narrow."], "on_the_method": {"known_error": "None applies, since it gives no value."}}, "run_times": {"this_property": ["The learned potential PET-OMat, first guess at the structure, which DFT may not use (16 atoms): 9 s on 4 vCPUs (AMD EPYC).", "The learned potential PET-OMat, screening and relaxations of candidate slabs, 4 runs: from 65 s (at most 96 atoms, 1 face) to 6.5 min (at most 200 atoms, 5 faces) on 16 vCPUs (AMD EPYC), summing to 15 min.", "r²SCAN relaxation in a fixed cell, 6 runs (spin-polarised, cell with vacuum): from 29 s (48 atoms, 12 k-points, 7 steps) to 4.0 min (96 atoms, 16 k-points, 7 steps) on 16 vCPUs (AMD EPYC), summing to 9.0 min.", "r²SCAN single point, 13 runs (spin-polarised): from 11 s (16 atoms, 240 k-points) to 13 min (128 atoms, 50 k-points, cell with vacuum) on 16 vCPUs (AMD EPYC), summing to 26 min.", "r²SCAN single point, 3 runs (16 atoms, spin-polarised): from 15 s (88 k-points) to 22 s (200 k-points) on 4 vCPUs (AMD EPYC), summing to 57 s.", "r²SCAN single point with band energies, 3 runs (spin-polarised, cell with vacuum): from 1.7 min (80 atoms, 30 k-points, bands at 28 k-points) to 4.3 min (128 atoms, 15 k-points, bands at 22 k-points) on 16 vCPUs (AMD EPYC), summing to 9.5 min.", "r²SCAN single point with band energies (16 atoms, 54 k-points, bands at 1 k-point, spin-polarised): 8 s on 4 vCPUs (AMD EPYC).", "HSE06 single point with band energies (16 atoms, 54 k-points, bands at 5 k-points, spin-polarised): 23 s on 16 vCPUs (AMD EPYC).", "HSE06 single point, 3 runs (spin-polarised, cell with vacuum): from 3.6 min (48 atoms, 12 k-points) to 9.5 min (80 atoms, 6 k-points) on 16 vCPUs (AMD EPYC), summing to 19 min.", "Together these used 21 vCPU-hours.", "These runs were for 4 cuts of its faces together."]}}